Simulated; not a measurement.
{"formula": "Rb2CaCd2S4", "space_group": "C2/m", "property": "refractive index and optical absorption", "method": {"name": "r²SCAN+rVV10 by independent particles, moved to HSE06's gap, without excitons, local fields, phonons or spin–orbit coupling", "program": "dft", "known_error": "In our tests on 54 crystals with direct gaps over 1.2 eV, it missed the refractive index measured below the gap by 3% on average, while Abbe numbers were about a quarter too high, and absorption near the edge was often only half the measured."}, "notes": ["The onsets share the error of HSE06's gap. In our tests on 150 semiconductors to which it gave 1 to 4 eV, HSE06 missed the measured gap by 0.3 eV on average, and was up to about 1 eV too narrow in ionic ones.", "The remaining notes are on the crystal's structure and ground state.", "The gap in r²SCAN+rVV10 is typically 20 to 30% too narrow, by our tests."], "values": {"refractive_index_at_long_wavelengths": 2.09, "electronic_permittivity": 4.38, "refractive_index_at_589_nm": 2.19, "refractive_index_at_589_nm_by_polarisation": {"along c": 2.15, "along b": 2.19, "perpendicular to the bc plane": 2.22}, "birefringence_at_long_wavelengths": 0.063, "birefringence_at_589_nm": 0.073, "abbe_number": 15, "onset_of_direct_absorption_at_1_per_μm_eV": 3.02, "onset_above_band_gap_eV": 0.19, "onset_of_direct_absorption_at_10_per_μm_eV": 4.2, "direct_absorption_at_589_nm_per_μm": 0, "efficiency_of_an_ideal_solar_cell_0.5_μm_thick_by_direct_absorption_percent": 4.8}, "structure": {"cell": {"a": 15.725, "b": 4.163, "c": 7.796, "beta": 108.69}, "sites": [["Rb", "4i", 0.1239, 0, 0.5432], ["Ca", "2a", 0, 0, 0], ["Cd", "4i", 0.3312, 0, 0.0198], ["S", "4i", 0.206, 0, 0.1838], ["S", "4i", 0.4845, 0, 0.2349]], "relaxed_in": "r²SCAN+rVV10", "starting_structure": "a calculated one from the Alexandria database"}, "ground_state": {"method": "r²SCAN+rVV10", "program": "dft", "energy_above_hull_meV_per_atom": 16, "magnetic_order": "none"}, "notes_on_the_results": {"notes": ["Every transition is moved up by 0.61 eV, which makes the least direct gap 2.83 eV, as in HSE06. That is also its band gap.", "The transition across r²SCAN+rVV10's least direct gap, at Γ, is allowed: its Kane energy 2|p|²/m is 1.11 eV, as a mean over polarisations.", "Some polarisation reaches 1 per μm at 2.86 eV, and at 3.28 eV all of them do, a spread of 0.42 eV. The first polarisation lies at 19° from c and the last at 50° from a, 78° apart.", "Up to 10 eV, the mean ε₂, smoothed by 0.1 eV, has a peak of 7.8 at 6.1 eV.", "Sunlight (AM1.5G) offers 2.9 mA/cm² above the band gap of 2.83 eV, of which a film 500 nm thick on a mirror, with no reflection at its front, absorbs 2.1. With only the radiative loss of a perfect absorber with that gap, a film's efficiency would be 4.8%."]}, "run_times": {"this_property": ["HSE06 single point with band energies (9 atoms, 36 k-points, bands at 3 k-points): 17 s on 16 vCPUs (Intel Xeon).", "r²SCAN+rVV10 single point with independent-particle optics (9 atoms, 80 k-points, 95 bands, k·p interpolation between the k-points): 2.0 min on 4 vCPUs (Intel Xeon).", "r²SCAN+rVV10 single point with independent-particle optics (9 atoms, 80 k-points, 1 k-point for the optics, 22 empty bands): 56 s on 4 vCPUs (Intel Xeon).", "Together these used 16 vCPU-minutes."]}}